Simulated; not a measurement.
{"material": "Ba(110) on La₂O₃(0001) (A-type sesquioxide structure)", "family": "metal films on oxides and halides", "design": {"metal": "Ba(110)", "substrate": "La2O3(0001)"}, "interface": "Ba(110) on La₂O₃(0001) (A-type sesquioxide structure)", "metal_structure": "bcc", "model": "A clean film on a clean face, at 0 K. It is strained to a common cell with at least six of its atoms to a layer, and never to a smaller one or a multiple of that, even where the two lattices match, so it usually meets the face at many different sites. The work of adhesion is the work to part them, or twice the metal's surface energy if that is less. The contact angle follows from it by the Young–Dupré equation.", "method": "r²SCAN+rVV10 with PAW at 450 eV, in the DFT code. The learned potential PET-MAD searched for the face's reconstruction and the film's placing, and DFT relaxed the lowest that it found, with the ceramic's lower half held and the film's outer layers rigid. There is no dipole correction. Each material's crystal and surface energy, and an insulator's band edges, were calculated once beforehand, and aren't among this design's timed runs.", "check_against_measurements": {"summary": "The work of adhesion was compared with published wetting, mostly read at second hand (Harding 1970, Ogino 1973, Li 1992, Gladkikh 2015, and others). Nearly all is of liquid drops, whose works were divided by 0.78, the median ratio of the liquids' measured tensions to the calculated surface energies. On 46 pairs, changes were 0.73 J/m² off, against 0.84 for predicting none, but changes of substrate alone were no better than predicting none, and Fe, Co and Ni on silica came out about 1 J/m² too low. So the least change is supported only for a change of metal. A single contact angle, fitted to all pairs, does better, at 0.60. Pairs that reacted in the laboratory were left out, though some are allowed here, such as Ti on MgO. The angle was not scored, and the height and the barrier are unchecked. Three pairs that were found later, on Y₂O₃ and BaTiO₃, were missed by 0.4 to 0.6 J/m², and leave those figures nearly as they are. Only 16 of the listed crystals were compared, so the rest are unchecked, as are films of Sb, Bi and compounds.", "properties": {"work of adhesion": {"bar": "missed, with an error in a change of 0.73 J/m² where at most 0.45 was allowed, and 73% of signs right where 80% were needed", "least_change_taken_as_resolved": "0.8 J/m²"}}, "failed": {"a work of adhesion's change between two substrates": "an error in a change of 0.68 J/m², against a bar of 0.45 and 0.60 for predicting no change"}}, "warnings": ["A barrier below about 1 eV may be no barrier at all, since r²SCAN's Fermi level stops near its own conduction edge, which lies up to 0.8 eV below HSE06's."], "caution": "Some of these results are doubtful; see the notes after them.", "work_of_adhesion_J_per_m2": 0.62, "work_to_part_J_per_m2": 0.62, "work_to_part_before_sides_relax_J_per_m2": 0.78, "work_to_part_by_PET_MAD_J_per_m2": 0.69, "given_back_as_sides_relax_J_per_m2": {"film": 0.04, "ceramic": 0.13}, "contact_angle_degrees": 57, "metal_surface_energy_J_per_m2": 0.4, "ceramic_surface_energy_mean_of_both_faces_J_per_m2": 0.98, "first_layer_above_highest_ceramic_atom_angstrom": 2.57, "first_layer_to_nearest_ceramic_atom": {"Ba–O": {"least_angstrom": 2.66, "mean_angstrom": 2.74, "film_atoms": 7, "film_atoms_near_the_least": 6, "near_means_within_angstrom": 0.35}, "Ba–La": {"least_angstrom": 3.68, "mean_angstrom": 3.93, "film_atoms": 7, "film_atoms_near_the_least": 5, "near_means_within_angstrom": 0.35}}, "in_the_top_angstrom_of_a_cell_of_the_bare_face": "1 O and 1 La", "area_angstrom2": 120.3, "film_principal_strains": [0.0084, -0.0394], "angle_as_laid_between_film_shortest_in_plane_bond_and_face_shortest_repeat_degrees": 6.6, "k_mesh": [4, 2, 1], "electron_barrier_with_HSE06_edges_eV": 0.66, "ceramic_HSE06_gap_on_its_mesh_eV": 5.29, "barrier_range_over_the_middle_atoms_eV": 0.36, "barrier_definition": "The bulk's HSE06 conduction edge, lined up on the electrostatic potential at the slab's middle atoms, less the slab's r²SCAN+rVV10 Fermi level. The range is the span of those atoms' line-ups. That span is between single sites of a thin, relaxed slab, and isn't the mean's error. In 173 test designs the innermost atoms alone moved the mean by at most about 0.25 eV.", "bulk_HSE06_and_r2SCAN_edges_seconds_on_16_CPUs": 53, "structure_relaxed_by_PET_MAD": {"cell_angstrom": [[0.0, 6.805, 0.0], [-17.679, 3.402, 0.0], [0.0, 0.0, 34.72]], "elements": ["O", "O", "O", "O", "O", "O", "O", "O", "O", "La", "La", "La", "La", "La", "La", "La", "La", "La", "O", "O", "O", "O", "O", "O", "O", "O", "O", "La", "La", "La", "La", "La", "La", "La", "La", "La", "O", "O", "O", "O", "O", "O", "O", "O", "O", "O", "O", "O", "O", "O", "O", "O", "O", "O", "La", "La", "La", "La", "La", "La", "La", "La", "La", "O", "O", "O", "O", "O", "O", "O", "O", "O", "La", "La", "La", "La", "La", "La", "La", "La", "La", "O", "O", "O", "O", "O", "O", "O", "O", "O", "Ba", "Ba", "Ba", "Ba", "Ba", "Ba", "Ba", "Ba", "Ba", "Ba", "Ba", "Ba", "Ba", "Ba", "Ba", "Ba", "Ba", "Ba", "Ba", "Ba", "Ba", "Ba", "Ba", "Ba", "Ba", "Ba", "Ba", "Ba"], "positions_angstrom": [[-13.745, 5.675, 5.5], [-15.709, 9.077, 5.5], [-9.816, 5.675, 5.5], [-11.78, 2.272, 5.5], [-5.888, 5.675, 5.5], [-7.852, 2.272, 5.5], [-17.674, 5.675, 5.5], [-1.959, 5.675, 5.5], [-3.923, 2.272, 5.5], [-11.768, 4.549, 6.103], [-13.733, 7.951, 6.103], [-7.84, 4.549, 6.103], [-9.804, 7.951, 6.103], [-3.911, 4.549, 6.103], [-5.876, 1.147, 6.103], [-15.697, 4.549, 6.103], [-17.662, 7.951, 6.103], [-1.947, 1.147, 6.103], [-13.769, 3.388, 7.606], [-15.734, 6.79, 7.606], [-9.841, 3.388, 7.606], [-11.805, 6.79, 7.606], [-5.912, 3.388, 7.606], [-7.876, 6.79, 7.606], [-0.019, 6.79, 7.606], [-1.983, 3.388, 7.606], [-3.948, 6.79, 7.606], [-13.746, 5.673, 9.084], [-15.711, 9.076, 9.084], [-9.818, 5.673, 9.084], [-11.782, 2.271, 9.084], [-5.889, 5.673, 9.084], [-7.853, 2.271, 9.084], [-17.675, 5.673, 9.084], [-1.96, 5.673, 9.084], [-3.925, 2.271, 9.084], [-11.786, 4.536, 9.743], [-13.75, 7.939, 9.743], [-7.857, 4.536, 9.743], [-9.822, 7.939, 9.743], [-3.929, 4.536, 9.743], [-5.893, 1.134, 9.743], [-15.715, 4.536, 9.743], [-0.0, 4.536, 9.743], [-1.964, 1.134, 9.743], [-13.752, 5.672, 11.625], [-15.71, 9.074, 11.625], [-9.845, 5.663, 11.563], [-11.797, 2.261, 11.606], [-5.892, 5.7, 11.584], [-7.878, 2.27, 11.569], [0.015, 2.261, 11.604], [-1.938, 5.663, 11.563], [-3.906, 2.27, 11.571], [-11.784, 4.527, 12.184], [-13.753, 7.943, 12.195], [-7.86, 4.549, 12.123], [-9.824, 7.919, 12.157], [-3.927, 4.551, 12.123], [-5.893, 7.985, 12.108], [-15.712, 4.54, 12.196], [-17.681, 7.928, 12.184], [-1.961, 1.115, 12.157], [-13.708, 3.36, 13.944], [-15.754, 6.762, 13.946], [-9.777, 3.442, 13.862], [-11.676, 6.776, 13.923], [-5.892, 3.426, 13.66], [-7.906, 6.786, 13.75], [-0.103, -0.025, 13.922], [-2.001, 3.439, 13.86], [-3.876, 6.785, 13.747], [-13.742, 5.562, 15.329], [-15.723, 8.965, 15.329], [-9.78, 5.665, 15.189], [-11.75, 9.011, 15.281], [-5.895, 5.798, 14.958], [-7.821, 2.348, 15.085], [-0.038, 2.204, 15.284], [-2.008, 5.66, 15.187], [-3.965, 2.346, 15.079], [-11.678, 4.483, 16.126], [-13.698, 7.866, 16.114], [-7.598, 4.54, 16.099], [-9.632, 7.914, 16.118], [-4.176, 4.54, 16.097], [-5.888, 8.032, 15.857], [-15.762, 4.464, 16.116], [-0.105, 4.485, 16.129], [-2.152, 1.106, 16.116], [-18.008, 14.622, 18.716], [-20.452, 11.156, 18.601], [-23.567, 14.461, 18.225], [-26.683, 11.143, 18.605], [-29.125, 14.613, 18.717], [-31.278, 11.231, 18.755], [-15.854, 11.232, 18.756], [-15.954, 7.774, 22.271], [-18.442, 11.166, 22.232], [-21.016, 14.546, 22.03], [-23.576, 11.136, 21.907], [-26.134, 14.545, 22.032], [-28.703, 11.172, 22.236], [-31.187, 14.584, 22.276], [-18.525, 14.544, 25.678], [-21.05, 11.142, 25.678], [-23.576, 14.544, 25.678], [-26.102, 11.142, 25.678], [-28.627, 14.544, 25.678], [-31.153, 11.142, 25.678], [-15.999, 11.142, 25.678], [-15.999, 7.74, 29.22], [-18.525, 11.142, 29.22], [-21.05, 14.544, 29.22], [-23.576, 11.142, 29.22], [-26.102, 14.544, 29.22], [-28.627, 11.142, 29.22], [-31.153, 14.544, 29.22]]}, "structure_relaxed_by_DFT": {"cell_angstrom": [[0.0, 6.805, 0.0], [-17.679, 3.402, 0.0], [0.0, 0.0, 34.72]], "elements": ["O", "O", "O", "O", "O", "O", "O", "O", "O", "La", "La", "La", "La", "La", "La", "La", "La", "La", "O", "O", "O", "O", "O", "O", "O", "O", "O", "La", "La", "La", "La", "La", "La", "La", "La", "La", "O", "O", "O", "O", "O", "O", "O", "O", "O", "O", "O", "O", "O", "O", "O", "O", "O", "O", "La", "La", "La", "La", "La", "La", "La", "La", "La", "O", "O", "O", "O", "O", "O", "O", "O", "O", "La", "La", "La", "La", "La", "La", "La", "La", "La", "O", "O", "O", "O", "O", "O", "O", "O", "O", "Ba", "Ba", "Ba", "Ba", "Ba", "Ba", "Ba", "Ba", "Ba", "Ba", "Ba", "Ba", "Ba", "Ba", "Ba", "Ba", "Ba", "Ba", "Ba", "Ba", "Ba", "Ba", "Ba", "Ba", "Ba", "Ba", "Ba", "Ba"], "positions_angstrom": [[-13.745, 5.675, 5.5], [-15.709, 9.077, 5.5], [-9.816, 5.675, 5.5], [-11.78, 2.272, 5.5], [-5.888, 5.675, 5.5], [-7.852, 2.272, 5.5], [-17.674, 5.675, 5.5], [-1.959, 5.675, 5.5], [-3.923, 2.272, 5.5], [-11.768, 4.549, 6.103], [-13.733, 7.951, 6.103], [-7.84, 4.549, 6.103], [-9.804, 7.951, 6.103], [-3.911, 4.549, 6.103], [-5.876, 1.147, 6.103], [-15.697, 4.549, 6.103], [-17.662, 7.951, 6.103], [-1.947, 1.147, 6.103], [-13.769, 3.388, 7.606], [-15.734, 6.79, 7.606], [-9.841, 3.388, 7.606], [-11.805, 6.79, 7.606], [-5.912, 3.388, 7.606], [-7.876, 6.79, 7.606], [-0.019, 6.79, 7.606], [-1.983, 3.388, 7.606], [-3.948, 6.79, 7.606], [-13.746, 5.673, 9.084], [-15.711, 9.076, 9.084], [-9.818, 5.673, 9.084], [-11.782, 2.271, 9.084], [-5.889, 5.673, 9.084], [-7.853, 2.271, 9.084], [-17.675, 5.673, 9.084], [-1.96, 5.673, 9.084], [-3.925, 2.271, 9.084], [-11.786, 4.536, 9.743], [-13.75, 7.939, 9.743], [-7.857, 4.536, 9.743], [-9.822, 7.939, 9.743], [-3.929, 4.536, 9.743], [-5.893, 1.134, 9.743], [-15.715, 4.536, 9.743], [0.0, 4.536, 9.743], [-1.964, 1.134, 9.743], [-13.756, 5.671, 11.582], [-15.707, 9.073, 11.582], [-9.854, 5.65, 11.496], [-11.808, 2.258, 11.549], [-5.892, 5.724, 11.542], [-7.864, 2.269, 11.514], [0.023, 2.258, 11.549], [-1.929, 5.65, 11.496], [-3.92, 2.268, 11.514], [-11.787, 4.517, 12.217], [-13.75, 7.939, 12.236], [-7.87, 4.552, 12.137], [-9.827, 7.908, 12.179], [-3.913, 4.552, 12.137], [-5.892, 8.006, 12.154], [-15.712, 4.537, 12.236], [-17.676, 7.919, 12.216], [-1.957, 1.103, 12.179], [-13.676, 3.374, 13.797], [-15.789, 6.776, 13.797], [-9.772, 3.39, 13.719], [-11.662, 6.781, 13.782], [-5.892, 3.496, 13.511], [-7.993, 6.775, 13.6], [-0.125, -0.024, 13.782], [-2.013, 3.392, 13.72], [-3.791, 6.772, 13.6], [-13.714, 5.528, 15.308], [-15.747, 8.93, 15.309], [-9.73, 5.669, 15.196], [-11.735, 8.987, 15.263], [-5.892, 5.764, 14.857], [-7.851, 2.361, 15.068], [-0.049, 2.184, 15.263], [-2.05, 5.673, 15.194], [-3.934, 2.364, 15.07], [-11.649, 4.465, 15.964], [-13.704, 7.829, 15.919], [-7.678, 4.6, 15.784], [-9.652, 7.928, 15.983], [-4.118, 4.595, 15.789], [-5.893, 8.013, 15.374], [-15.76, 4.427, 15.92], [-0.135, 4.466, 15.965], [-2.133, 1.125, 15.984], [-18.123, 14.596, 18.621], [-20.541, 11.181, 18.542], [-23.576, 14.557, 18.258], [-26.605, 11.182, 18.542], [-29.021, 14.596, 18.621], [-31.289, 11.199, 18.652], [-15.854, 11.199, 18.652], [-15.966, 7.804, 22.215], [-18.433, 11.2, 22.181], [-21.01, 14.594, 22.003], [-23.573, 11.194, 21.918], [-26.135, 14.594, 22.003], [-28.713, 11.199, 22.181], [-31.179, 14.608, 22.215], [-18.522, 14.576, 25.663], [-21.047, 11.174, 25.663], [-23.573, 14.576, 25.663], [-26.098, 11.174, 25.663], [-28.624, 14.576, 25.663], [-31.149, 11.174, 25.663], [-15.996, 11.174, 25.663], [-15.996, 7.771, 29.205], [-18.522, 11.174, 29.205], [-21.047, 14.576, 29.205], [-23.573, 11.174, 29.205], [-26.098, 14.576, 29.205], [-28.624, 11.174, 29.205], [-31.149, 14.576, 29.205]]}, "notes_on_the_results": {"warnings": ["The ceramic's top, from which the height is taken, is at its highest O, and 0.21 Å above the bare face's. Of the atoms in its outer 1 Å, 6 of 9 O have risen by 0.15 to 0.21 Å, 2 of 9 La have risen by 0.14 Å, 1 of 9 O has sunk by 0.40 Å and 2 of 9 La have sunk by 0.10 to 0.31 Å. The rest have kept their heights within 0.1 Å."]}, "run_times": ["search of a film's placings with PET-MAD (118 atoms): 192 s on 16 vCPUs (AMD EPYC).", "r²SCAN+rVV10 relaxation of a slab, 5 runs (28 to 118 atoms): 29 to 1,069 s each on 16 vCPUs (AMD EPYC, Intel Xeon).", "r²SCAN+rVV10 levels of a slab (118 atoms): 144 s on 16 vCPUs (AMD EPYC)."]}